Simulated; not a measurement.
{"formula": "Ba5CaTe6", "space_group": "C2/m", "property": "dielectric response", "method": {"name": "r²SCAN perturbation theory for the field, and r²SCAN+rVV10 finite displacements for the vibrations, at 0 K", "program": "dft", "known_error": "In our tests against measurements, in r²SCAN, electronic permittivities of main-group and closed-shell compounds were typically 4% too high (65 crystals), and static ones under 20 were 4% off (85, mostly measured at room temperature)."}, "notes": ["The indices and the reflectance, at normal incidence, hold well below the gap and above the vibrations, and the polarisability is by Clausius and Mossotti's relation. A single permittivity is a mean over directions, and the single index and the reflectance follow from the mean electronic permittivity. The principal indices are listed lowest first, and the birefringence is their spread.", "Tensors have x along a and y in the plane of a and b, and a Born tensor is that of the atom at its site's listed position, with a row for each direction of the field. An element's sites are numbered in the structure's order.", "The listed frequencies are harmonic, at Γ and transverse, with each degenerate set given once. Stability away from Γ wasn't calculated.", "The values leave out spin–orbit coupling.", "The remaining notes are on the crystal's structure and ground state.", "The gap in r²SCAN+rVV10 is typically 20 to 30% too narrow, by our tests.", "With spin–orbit coupling a gap in r²SCAN+rVV10 is usually too narrow, so it needn't be nearer the real one than the gap without."], "structure": {"cell": {"a": 8.469, "b": 14.666, "c": 8.464, "beta": 109.54}, "sites": [["Ba", "2a", 0, 0, 0], ["Ba", "4g", 0, 0.3306, 0], ["Ba", "4h", 0, 0.1658, 0.5], ["Ca", "2d", 0, 0.5, 0.5], ["Te", "4i", 0.2625, 0, 0.7427], ["Te", "8j", 0.2396, 0.3404, 0.7407]], "relaxed_in": "r²SCAN+rVV10", "starting_structure": "a calculated one from the Alexandria database"}, "values": {"static_permittivity": 11.8, "electronic_permittivity": 5.49, "ionic_permittivity": 6.28, "refractive_index": 2.34, "principal_refractive_indices": [2.343, 2.343, 2.344], "birefringence": 0.002, "reflectance_below_the_gap": 0.161, "electronic_polarisability_Å3_per_formula_unit": 70.9, "static_permittivity_tensor": [[11.8, 0, -0.1], [0, 11.7, 0], [-0.1, 0, 11.8]], "electronic_permittivity_tensor": [[5.49, 0, 0], [0, 5.49, 0], [0, 0, 5.49]], "born_charges_e": [{"site": "Ba1", "mean": 2.53, "tensor": [[2.59, 0, 0.11], [0, 2.41, 0], [0.1, 0, 2.6]]}, {"site": "Ba2", "mean": 2.53, "tensor": [[2.46, 0, -0.05], [0, 2.55, 0], [-0.04, 0, 2.6]]}, {"site": "Ba3", "mean": 2.53, "tensor": [[2.59, 0, 0.01], [0, 2.59, 0], [0, 0, 2.41]]}, {"site": "Ca", "mean": 2.42, "tensor": [[2.4, 0, -0.01], [0, 2.4, 0], [0, 0, 2.45]]}, {"site": "Te1", "mean": -2.51, "tensor": [[-2.5, 0, 0.01], [0, -2.52, 0], [0.01, 0, -2.5]]}, {"site": "Te2", "mean": -2.51, "tensor": [[-2.52, -0.02, -0.01], [0, -2.51, 0.02], [-0.01, 0.02, -2.52]]}], "infrared_active_frequencies_cm-1": [59, 64, 65, 70, 76, 78, 85, 86, 96, 99, 103, 107, 110, 111, 112, 132, 134, 142], "permittivity_that_each_adds": [0.01, 0.05, 0.07, 0.35, 0.48, 0.26, 0.47, 0.38, 0.02, 0.31, 0.52, 0.8, 0.82, 0.21, 0.74, 0.31, 0.33, 0.17], "other_optical_frequencies_cm-1": [57, 59, 59, 65, 72, 76, 85, 91, 92, 94, 97, 108, 111, 112, 115], "highest_polar_longitudinal_frequency_cm-1": 162}, "ground_state": {"method": "r²SCAN+rVV10", "program": "dft", "energy_above_hull_meV_per_atom": 24, "magnetic_order": "none"}, "notes_on_the_results": {"notes": ["Of the 6.28 that the ions add to the mean permittivity, 0.82 comes from the vibration at 110 cm⁻¹ (kinetic energy 52% Te and 45% Ba), 0.80 from that at 107 cm⁻¹ (63% Te and 35% Ba) and 0.74 from that at 112 cm⁻¹ (54% Te and 46% Ba). The lowest vibration that adds 0.1 or more is at 70 cm⁻¹ (67% Te and 29% Ba), and adds 0.35. The polar vibrations' mean frequency, weighted by what each adds and taken over inverse squares, is 96 cm⁻¹.", "The lowest optical vibration's kinetic energy is 50% Ba and 50% Te, and the highest one's 70% Ca and 29% Ba.", "The structure's symmetry forbids piezoelectricity."]}, "run_times": {"this_property": ["r²SCAN+rVV10 finite-difference Γ-point phonons with their ground state (12 atoms, 36 k-points): 2.4 min on 16 vCPUs (AMD EPYC).", "r²SCAN DFPT permittivity and Born charges with their ground state (12 atoms, 36 k-points, further k-points of its own for the field's response): 47 s on 16 vCPUs (AMD EPYC).", "Together these used 51 vCPU-minutes."]}}